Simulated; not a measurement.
{"series": "A radical breaks one of a surface atom's bonds (the surface: Si₀.₅Ge₀.₅(100)-(2×1), with one Cl on each dimer atom; the site: 1; the bond: to *Si (a back bond); the atom's end groups: Cl₃; the atom's bonds to the solid: 1; the atom that the radical attacks: the reacting one; the earlier steps: 2 × Cl₂)", "what_changes": "the etchant", "about": "These values are gathered from the members' own records, and the series may have further members that aren't given here. A pair of members is compared in the methods that have both. The methods disagree on it if two put it in opposite orders, each by more than any stated margin, and it's otherwise too close to tell if one is within that margin. Signs are counted likewise. A percentage is null where the mean size is within the margin. Agreement between methods doesn't show that they're right.", "quantities": [{"quantity": "the adsorption energy, in eV", "methods_and_checks": ["Plane-wave PAW DFT on slabs in the DFT code, with no zero-point terms. A learned potential proposed the structures, r²SCAN+rVV10 converged them, and any other method is a single point on those. For five abstractions of H from silanes and germane by H or Br atoms in the gas, whose measured activation energies are 0.03 to 0.22 eV, r²SCAN+rVV10 and HSE06-D3(BJ) gave no barrier, and CCSD(T) on r²SCAN+rVV10's paths was 67% too low, so all missed our mark. The highest step of one atom's removal didn't predict the measured activation energies of eight whole etches of Si and SiO₂, and missed our mark. Three of those, all by halogens or their atoms, had a stage for which no path to a stable product was found, and the other five were off by 0.8 eV on average (about 80%). RPBE has no dispersion term, so can put a state that dispersion binds, as it does a large adsorbed molecule, far too high. The methods' agreement is therefore also counted without it. A value “on a cluster” is a hybrid's on the slab, corrected to the named method on a cluster that is cut from it, and so isn't independent of that hybrid's."], "members": [{"member": "Cl", "note": "Its own record lists a doubt. Earlier steps left its group in a pit, and the value includes the relief of any strain there. Its layer is crowded, and the value includes that strain or its relief.", "r²SCAN+rVV10": -0.39, "HSE06-D3(BJ)": -0.31, "rev-vdW-DF2": -0.51, "RPBE": -0.18, "ωB97M-V on a cluster": -0.29}, {"member": "H", "note": "Its own record lists a doubt. Earlier steps left its group in a pit, and the value includes the relief of any strain there. Its layer is crowded, and the value includes that strain or its relief.", "r²SCAN+rVV10": -0.07, "HSE06-D3(BJ)": -0.02, "rev-vdW-DF2": -0.07, "RPBE": 0.07, "ωB97M-V on a cluster": 0.01}], "agreement": {"margin": 0.03, "all methods but RPBE and ωB97M-V on a cluster": {"on_each_member's_sign": {"agree": 1, "disagree": 0, "too_close_to_tell": 1}, "on_each_pair's_order": {"agree": 1, "disagree": 0}}, "all methods": {"on_each_member's_sign": {"agree": 1, "disagree": 1}, "on_each_pair's_order": {"agree": 1, "disagree": 0}}, "HSE06-D3(BJ) against r²SCAN+rVV10": {"on_each_member's_sign": {"agree": 1, "disagree": 0, "too_close_to_tell": 1}, "on_each_pair's_order": {"agree": 1, "disagree": 0}, "mean_difference": 0.065, "mean_absolute_difference_as_percent_of_the_mean_size": 28.3, "mean_absolute_difference_in_changes_between_members_as_percent_of_their_mean_size": 9.4}, "rev-vdW-DF2 against r²SCAN+rVV10": {"on_each_member's_sign": {"agree": 2, "disagree": 0}, "on_each_pair's_order": {"agree": 1, "disagree": 0}, "mean_difference": -0.06, "mean_absolute_difference_as_percent_of_the_mean_size": 26.1, "mean_absolute_difference_in_changes_between_members_as_percent_of_their_mean_size": 37.5}, "RPBE against r²SCAN+rVV10": {"on_each_member's_sign": {"agree": 1, "disagree": 1}, "on_each_pair's_order": {"agree": 1, "disagree": 0}, "mean_difference": 0.175, "mean_absolute_difference_as_percent_of_the_mean_size": 76.1, "mean_absolute_difference_in_changes_between_members_as_percent_of_their_mean_size": 21.9}, "ωB97M-V on a cluster against r²SCAN+rVV10": {"on_each_member's_sign": {"agree": 1, "disagree": 0, "too_close_to_tell": 1}, "on_each_pair's_order": {"agree": 1, "disagree": 0}, "mean_difference": 0.09, "mean_absolute_difference_as_percent_of_the_mean_size": 39.1, "mean_absolute_difference_in_changes_between_members_as_percent_of_their_mean_size": 6.3}}}, {"quantity": "the reaction energy, in eV", "methods_and_checks": ["Plane-wave PAW DFT on slabs in the DFT code, with no zero-point terms. A learned potential proposed the structures, r²SCAN+rVV10 converged them, and any other method is a single point on those. For five abstractions of H from silanes and germane by H or Br atoms in the gas, whose measured activation energies are 0.03 to 0.22 eV, r²SCAN+rVV10 and HSE06-D3(BJ) gave no barrier, and CCSD(T) on r²SCAN+rVV10's paths was 67% too low, so all missed our mark. The highest step of one atom's removal didn't predict the measured activation energies of eight whole etches of Si and SiO₂, and missed our mark. Three of those, all by halogens or their atoms, had a stage for which no path to a stable product was found, and the other five were off by 0.8 eV on average (about 80%). RPBE has no dispersion term, so can put a state that dispersion binds, as it does a large adsorbed molecule, far too high. The methods' agreement is therefore also counted without it. A value “on a cluster” is a hybrid's on the slab, corrected to the named method on a cluster that is cut from it, and so isn't independent of that hybrid's."], "members": [{"member": "Cl", "note": "Its own record lists a doubt. Earlier steps left its group in a pit, and the value includes the relief of any strain there. Its layer is crowded, and the value includes that strain or its relief.", "r²SCAN+rVV10": -4.21, "HSE06-D3(BJ)": -3.97, "rev-vdW-DF2": -4.03, "RPBE": -5.66}, {"member": "H", "note": "Its own record lists a doubt. Earlier steps left its group in a pit, and the value includes the relief of any strain there. Its layer is crowded, and the value includes that strain or its relief.", "r²SCAN+rVV10": -3.49, "HSE06-D3(BJ)": -3.25, "rev-vdW-DF2": -3.44, "RPBE": -5.15}], "agreement": {"margin": 0.03, "all methods but RPBE": {"on_each_member's_sign": {"agree": 2, "disagree": 0}, "on_each_pair's_order": {"agree": 1, "disagree": 0}}, "all methods": {"on_each_member's_sign": {"agree": 2, "disagree": 0}, "on_each_pair's_order": {"agree": 1, "disagree": 0}}, "HSE06-D3(BJ) against r²SCAN+rVV10": {"on_each_member's_sign": {"agree": 2, "disagree": 0}, "on_each_pair's_order": {"agree": 1, "disagree": 0}, "mean_difference": 0.24, "mean_absolute_difference_as_percent_of_the_mean_size": 6.2, "mean_absolute_difference_in_changes_between_members_as_percent_of_their_mean_size": 0.0}, "rev-vdW-DF2 against r²SCAN+rVV10": {"on_each_member's_sign": {"agree": 2, "disagree": 0}, "on_each_pair's_order": {"agree": 1, "disagree": 0}, "mean_difference": 0.115, "mean_absolute_difference_as_percent_of_the_mean_size": 3.0, "mean_absolute_difference_in_changes_between_members_as_percent_of_their_mean_size": 18.1}, "RPBE against r²SCAN+rVV10": {"on_each_member's_sign": {"agree": 2, "disagree": 0}, "on_each_pair's_order": {"agree": 1, "disagree": 0}, "mean_difference": -1.56, "mean_absolute_difference_as_percent_of_the_mean_size": 40.4, "mean_absolute_difference_in_changes_between_members_as_percent_of_their_mean_size": 29.2}}}]}